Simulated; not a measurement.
{"formula": "Sr2TiO4", "space_group": "P2_1/c", "property": "refractive index and optical absorption", "method": {"name": "r²SCAN by independent particles, moved to HSE06's gap, without excitons, local fields, phonons or spin–orbit coupling", "program": "dft", "known_error": "In our tests on 54 crystals with direct gaps over 1.2 eV, it missed the refractive index measured below the gap by 3% on average, while Abbe numbers were about a quarter too high, and absorption near the edge was often only half the measured."}, "notes": ["The onsets share the error of HSE06's gap. In our tests on 35 oxides of early transition metals to which it gave over 4 eV, HSE06's gap was always wider than the measured one, mostly an edge of absorption, by 1.0 eV on average.", "The remaining notes are on the crystal's structure and ground state.", "In a wide-gap oxide of Ti, V, Nb, Ta, Mo or W, the gap in r²SCAN is typically 0 to 15% below the measured edge of absorption, by our tests."], "values": {"refractive_index_at_long_wavelengths": 1.87, "electronic_permittivity": 3.48, "refractive_index_at_589_nm": 1.9, "refractive_index_at_589_nm_by_polarisation": {"at 4° from c": 1.87, "nearly perpendicular to the bc plane": 1.9, "along b": 1.92}, "birefringence_at_long_wavelengths": 0.05, "birefringence_at_589_nm": 0.054, "abbe_number": 39, "onset_of_direct_absorption_at_1_per_μm_eV": 5.98, "onset_above_band_gap_eV": 0.12, "onset_of_direct_absorption_at_10_per_μm_eV": 6.34, "direct_absorption_at_589_nm_per_μm": 0, "efficiency_of_an_ideal_solar_cell_0.5_μm_thick_by_direct_absorption_percent": 0.0}, "measured": ["Measured on Sr2TiO4 (I4/mmm): electronic permittivity 4.5 (powder, infrared reflectivity fit)."], "structure": {"cell": {"a": 5.956, "b": 7.296, "c": 11.12, "beta": 116.27}, "sites": [["Sr", "4e", 0.0107, 0.0014, 0.2974], ["Sr", "4e", 0.2877, 0.6541, 0.5668], ["Ti", "4e", 0.3548, 0.2176, 0.5832], ["O", "4e", 0.1425, 0.1651, 0.1366], ["O", "4e", 0.2648, 0.5175, 0.0547], ["O", "4e", 0.2839, 0.1667, 0.9249], ["O", "4e", 0.3147, 0.7443, 0.7991]], "relaxed_in": "r²SCAN", "starting_structure": "a guess, made by putting other elements into another crystal's structure, and relaxing or resizing it with learned potentials"}, "ground_state": {"method": "r²SCAN", "program": "dft", "energy_above_hull_meV_per_atom": 34, "magnetic_order": "none"}, "notes_on_the_results": {"notes": ["Every transition is moved up by 0.98 eV, which makes the least direct gap 5.91 eV, as in HSE06. The band gap in HSE06 is 5.86 eV, and without phonons nothing is absorbed between the two.", "The transition across r²SCAN's least direct gap, at Γ, is weak: its Kane energy 2|p|²/m is 0.19 eV, as a mean over polarisations. The first transition at that point whose mean Kane energy is 1 eV or more lies 0.71 eV higher.", "Some polarisation reaches 1 per μm at 5.97 eV, and at 6.09 eV all of them do, a spread of 0.12 eV. The first polarisation lies along b and the last at 5° from c, 90° apart.", "Up to 13 eV, the mean ε₂, smoothed, has a peak of 5.7 at 8.6 eV.", "The remaining notes are on the crystal's structure and ground state.", "The crystal lies 34 meV per atom above another structure of this formula, a measured one (COD 1517788) in space group I4/mmm."]}, "run_times": {"this_property": ["HSE06 single point with band energies (28 atoms, 18 k-points, bands at 7 k-points): 35 s on 16 vCPUs (AMD EPYC).", "r²SCAN single point with independent-particle optics (28 atoms, 40 k-points, 150 empty bands): 18 min on 4 vCPUs (AMD EPYC).", "r²SCAN single point with independent-particle optics (28 atoms, 40 k-points, 1 k-point for the optics, 116 empty bands): 22 s on 16 vCPUs (AMD EPYC).", "Together these used 87 vCPU-minutes."]}}